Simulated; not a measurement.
{"formula": "Li3Al2", "space_group": "R-3m", "property": "the formation energy and the cohesive energy", "method": {"name": "the RPA on formation and cohesion, starting from the crystal as relaxed in r²SCAN", "program": "VASP 6.6.1", "as_run": ["VASP calculated the energy by the RPA, with exact exchange, on r²SCAN's orbitals, for the structure that r²SCAN relaxed, and moved no atom."], "by_quantity": ["formation energy, cohesive energy: RPA"], "in_general": "Exact exchange plus correlation in the random-phase approximation (RPA), on r²SCAN's orbitals, for the relaxed crystal, its elements and most free atoms, without vibrations. It takes metals and magnets. In our tests it missed 41 measured formation enthalpies by 0.05 eV per atom on average, and r²SCAN by 0.07. Twelve light insulators' cohesive energies were 0.1 to 0.4 eV per atom below the measurements in Goldzak et al. (2022). VASP gives the exchange and correlation energies. In a second check, our DFT code repeats them for the crystal and most elements, but no free atom. Our own scripts combine and extrapolate runs with several cutoffs, k-meshes, boxes and frozen cores.", "caveats": ["The error is judged from the changes with the k-mesh and from tests against a second program. The cohesive energy's error also has an allowance for the free atoms, which is largest, and partly a guess, for an open d shell. Both errors leave out the RPA's own error.", "The RPA's orbitals, r²SCAN's and not PBEsol's, were chosen here partly because they matched measured energies and volumes slightly better, in tests that may have included this crystal."]}, "notes": ["VASP calculated the energy by the RPA, with exact exchange, on r²SCAN's orbitals, for the structure that r²SCAN relaxed, and moved no atom.", "The exact exchange has a correction for the frozen outer core of Al, from separate runs with and without those shells in the valence.", "The error is judged from the changes with the k-mesh and from tests against a second program. The cohesive energy's error also has an allowance for the free atoms, which is largest, and partly a guess, for an open d shell. Both errors leave out the RPA's own error. Between two forms of one formula the elements cancel, which usually leaves an error of 0.01 to 0.025 eV per atom. The calculations went as far as 125 k-points for Li₃Al₂, with reduced cutoffs on the finest mesh."], "values": {"formation_energy_by_the_RPA_in_eV_per_atom": -0.21, "cohesive_energy_by_the_RPA_in_eV_per_atom": 2.36}, "structure": {"cell": {"a": 4.45, "c": 14.153}, "sites": [["Li", "3a", 0, 0, 0], ["Li", "6c", 0, 0, 0.4032], ["Al", "6c", 0, 0, 0.1961]], "relaxed_in": "r²SCAN", "starting_structure": "a calculated one from the Materials Project"}, "notes_on_the_results": {"notes": ["Formation energy by the RPA: −0.21 ± 0.03 eV per atom, from bcc Li (space group Im-3m) and fcc Al (space group Fm-3m), whose energies were found beforehand. Solid Li and Al are as r²SCAN+rVV10 relaxed them.", "r²SCAN itself gives a formation energy of −0.194 eV per atom.", "Cohesive energy by the RPA: 2.36 ± 0.05 eV per atom, from free atoms, without zero-point motion. For comparison, it gives 1.43 for bcc Li and 3.22 for fcc Al, in eV per atom.", "r²SCAN itself gives a cohesive energy of 2.58 eV per atom. On the same structure as the RPA, exact exchange alone gives 1.3 eV per atom."], "on_the_method": {"uncertainty_of_the_calculation": {"formation energy": "0.03 eV per atom", "cohesive energy": "0.05 eV per atom"}}}, "run_times": {"this_calculation": ["Choice of k-meshes: 1 s on 4 vCPUs (AMD EPYC).", "VASP, r²SCAN ground state (5 atoms, 18×18×18 k-mesh): 4.1 min on 16 vCPUs (AMD EPYC).", "VASP, RPA@r²SCAN total energy with its ground state (5 atoms, 16 k-points, 540 eV cutoff, all bands, 360 eV response cutoff): 12 min on 16 vCPUs (AMD EPYC).", "VASP, EXX@r²SCAN energy with its ground state, 2 runs (5 atoms, 3×3×3 k-mesh): 19 to 53 s each on 16 vCPUs (AMD EPYC).", "VASP, RPA@r²SCAN total energy at reduced cutoffs with its ground state, 2 runs (5 atoms, 400 eV cutoff, bands to 218 eV, 149 eV response cutoff): 49 s (16 k-points) and 2.3 min (54 k-points) on 16 vCPUs (AMD EPYC).", "VASP, RPA@r²SCAN total energy at reduced cutoffs with its ground state (5 atoms, 5×5×5 k-mesh, 400 eV cutoff, bands to 218 eV, 149 eV response cutoff): 5.6 min on 32 vCPUs (AMD EPYC).", "Together these used 8.4 vCPU-hours."]}}